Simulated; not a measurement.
{"molecule": "IrOBr4", "what": "The cross section and rate for the ionisation of tetrabromooxoiridium by electrons, with its polarisability, in the gas", "formula": "Br4IrO", "about": "Each species is calculated as one molecule in vacuum, in its lowest form found. Molecules are chosen to fill series, and some have never been made.", "series": ["The ions of MOBr4, in the gas", "The ions of Ir(O)X4, in the gas", "The ions of IrOBrₙ, in the gas"], "method": {"structure": "The lowest form found of the neutral, a doublet, from starts that the learned potential OrbMol-v2 proposed. It was relaxed in ωB97X-D3(BJ), in PySCF.", "cross_section": "The binary-encounter-Bethe (BEB) model of Kim and Rudd (Phys. Rev. A 50, 3954), a formula with no fitted constant, on the binding and kinetic energies of Hartree–Fock orbitals from PySCF 2.15.1. Those are in def2-TZVP. The level with the largest share (86%) of the orbital that ωB97X-D3(BJ)'s ion lacks is moved to ωB97M-V's vertical ionisation energy, as is any that lies above that, and the others keep Hartree–Fock's energies, which are often too deep. The rates depend strongly on those levels, so they're rougher than the peak. It's the total over all the ions that a collision gives, but leaves out excitation followed by autoionisation. Orbitals of like energies are listed together. Atoms beyond Ne have that basis uncontracted, and SBKJC core potentials, after Huo and Kim (Chem. Phys. Lett. 319, 576). Ionisation from those cores is left out.", "on_G₀W₀'s_levels": "The same sum, on ωB97X-D3(BJ)'s orbitals in that basis, with their binding energies from PySCF's G₀W₀ (density-fitted, by analytic continuation), and with no level moved. Each estimates a band of the photoelectron spectrum, without spin–orbit coupling, though beyond about 20 eV a real band often breaks up into satellites. Levels that DFT puts deeper than 40 eV only keep DFT's energies, and are marked so. A level's make-up is Löwdin's, in the free atoms' orbitals. Each spin has levels of its own, which only roughly stand for the ion's multiplets.", "dipole_and_polarisability": "ωB97M-V without its VV10 term, in PySCF, with all electrons in x2c-TZVPPall and diffuse functions. The polarisability is the electronic part alone, from the dipole in small static fields."}, "checks_against_measurements": ["On 1 measured peak cross section of a transition metal's compound, BEB on Hartree–Fock's levels is off by 0.30 Å² (2.0%), but that is too few to judge. BEB on G₀W₀'s levels is off by 9.7%.", "The rates, and the cross sections away from the peak, aren't checked.", "On 23 measured first photoelectron bands of transition metals' compounds (mostly closed shells), G₀W₀ is off by a mean of 0.25 eV (2.6%) and at most 0.7 eV, which passes the limit of 5% that was set beforehand. Their deeper levels aren't checked.", "On 16 measured polarisabilities (of hydrides, halides, three metallocenes and OsO4), ωB97M-V is off by a mean of 0.31 Å³ (3.6%), which passes the limit of 6% that was set beforehand, as do its trends. It had no case like this one, so this counts as unchecked."], "doubts": ["Some of these results are doubtful; see the notes after them."], "vertical_ionisation_energy_eV": {"ωB97M-V": 9.94, "PBE0-D3(BJ)": 9.61, "r²SCAN-D4": 9.37, "B2GP-PLYP-D3(BJ)": 9.88, "CCSD(T)": 9.72}, "Hartree–Fock_orbitals_[binding_eV,kinetic_eV,electrons]": [[10.6, 21.4, 2], [10.6, 23.2, 2, "moved to the ionisation energy"], [11.3, 19.3, 4], [11.3, 21.5, 2], [12.2, 30.9, 2], [12.7, 20.2, 2], [12.9, 28.7, 1], [13.5, 19.8, 3], [14.3, 29.8, 1], [15.0, 38.2, 1], [15.3, 28.4, 1], [15.4, 24.8, 1], [16.1, 58.9, 1], [16.3, 33.5, 1], [16.5, 27.7, 1], [17.3, 48.3, 2], [17.6, 48.6, 1], [18.2, 47.8, 1], [19.2, 65.6, 1], [20.4, 59.5, 1], [20.7, 68.6, 1], [22.7, 64.8, 1], [27.7, 14.2, 4], [29.4, 14.5, 3], [29.9, 14.1, 1], [35.8, 79.5, 1], [40.5, 86.8, 1], [72.1, 60.5, 5], [73.1, 60.0, 1], [119.9, 46.0, 2], [564.7, 794.7, 2]], "BEB_cross_section_Å²": {"10 eV": 0.00973, "12 eV": 0.808, "15 eV": 3.54, "20 eV": 8.39, "30 eV": 14.7, "50 eV": 19.6, "70 eV": 20.3, "100 eV": 19.5, "200 eV": 15.2, "500 eV": 8.79, "1000 eV": 5.31}, "its_peak": {"eV": 68, "Å²": 20.3}, "BEB_rate_coefficient_for_Maxwellian_electrons_m³_per_s": {"kT = 2 eV": {"value": 5.2e-16, "with_the_methods'_highest_and_lowest_ionisation_energies": [5.2e-16, 5.9e-16]}, "kT = 3 eV": {"value": 4.5e-15, "with_the_methods'_highest_and_lowest_ionisation_energies": [4.5e-15, 4.8e-15]}, "kT = 5 eV": {"value": 3e-14, "with_the_methods'_highest_and_lowest_ionisation_energies": [3e-14, 3.1e-14]}, "kT = 10 eV": {"value": 1.5e-13, "with_the_methods'_highest_and_lowest_ionisation_energies": [1.5e-13, 1.5e-13]}}, "on_G₀W₀'s_levels": {"G₀W₀_levels_[binding_eV,kinetic_eV,electrons,make-up]": [[9.8, 30.2, 1, "85% Br 4p"], [9.9, 22.2, 2, "98% Br 4p"], [10.1, 24.5, 1, "90% Br 4p"], [10.5, 20.0, 4, "98% Br 4p"], [10.6, 34.7, 2, "74% Br 4p, 26% Ir 5d"], [10.7, 22.0, 2, "96% Br 4p"], [10.9, 45.3, 1, "56% Br 4p, 22% Ir 5d"], [11.7, 22.6, 2, "92% Br 4p"], [12.5, 22.1, 3, "86% Br 4p"], [13.0, 39.4, 1, "54% Br 4p, 27% O 2p"], [13.1, 31.6, 1, "69% Br 4p, 27% O 2p"], [13.2, 34.9, 1, "63% Br 4p, 29% O 2p"], [14.2, 26.8, 2, "57% Br 4p"], [14.4, 42.0, 2, "71% Ir 5d, 28% Br 4p"], [15.0, 34.2, 2, "48% Br 4p, 38% Ir 5d"], [15.2, 49.8, 1, "55% Ir 5d, 36% O 2p"], [16.1, 49.7, 1, "50% Ir 5d, 34% O 2p"], [16.3, 64.7, 1, "49% O 2p, 35% Ir 5d"], [16.5, 54.2, 2, "48% Ir 5d, 44% O 2p"], [16.8, 66.2, 1, "53% O 2p, 34% Ir 5d"], [23.7, 14.6, 4, "94% Br 4s"], [25.2, 14.6, 4, "90% Br 4s"], [30.2, 81.9, 1, "81% O 2s"], [31.3, 84.1, 1, "83% O 2s"], [64.4, 61.1, 4, "99% Ir 5p", "DFT's"], [65.5, 60.5, 2, "97% Ir 5p", "DFT's"], [108.0, 46.9, 2, "98% Ir 5s", "DFT's"], [526.9, 793.9, 2, "100% O 1s", "DFT's"]], "BEB_cross_section_Å²": {"10 eV": 0.0364, "12 eV": 1.51, "15 eV": 5.06, "20 eV": 10.9, "30 eV": 18.1, "50 eV": 23.3, "70 eV": 23.9, "100 eV": 22.7, "200 eV": 17.5, "500 eV": 10.0, "1000 eV": 6.03}, "its_peak": {"eV": 66, "Å²": 23.9}, "BEB_rate_coefficient_for_Maxwellian_electrons_m³_per_s": {"kT = 2 eV": 8e-16, "kT = 3 eV": 6.4e-15, "kT = 5 eV": 3.9e-14, "kT = 10 eV": 1.9e-13}, "agreement": "Its first level, at 9.82 eV, is 1% below ωB97M-V's vertical ionisation energy. Its peak is 18% above that on Hartree–Fock's levels, and its rate at kT = 3 eV is 42% above theirs."}, "in_ωB97M-V": {"dipole_moment_D": 0.73, "mean_polarisability_Å³": 20.9}, "atoms_in_ωB97X-D3(BJ)_Å": "Ir 0.000 0.000 0.000; O -0.313 0.785 -1.448; Br -0.067 1.303 1.939; Br -2.328 -0.596 0.446; Br 2.414 0.378 -0.043; Br 0.457 -2.288 -0.126", "notes_on_the_results": {"doubts": ["In ωB97M-V, IrOBr4⁺ at the neutral's structure is a mixture of spins (⟨S²⟩ is 0.64, against 0.00 for a pure singlet), and no energy is corrected for that.", "The run of IrOBr4⁺ at the neutral's structure with spin–orbit coupling didn't converge in its own spin, so its values lack that shift."]}, "run_times": ["ωB97X-D3(BJ) relaxations of a neutral species, with its vibrations, and its single points in four functionals and with spin–orbit coupling, and its ions at that structure, its Hartree–Fock orbitals and its dipole in small fields, in PySCF (6 atoms): 8,664 s on 8 vCPUs (AMD EPYC).", "ωB97X-D3(BJ) single points of a neutral and its cation, with the neutral's Hartree–Fock orbitals and G0W0 levels, in PySCF (6 atoms): 595 s on 8 vCPUs (Intel Xeon)."]}